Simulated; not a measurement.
{"formula": "Tl4SF2", "space_group": "Cmcm", "property": "relaxed structure and formation energy", "method": {"name": "r²SCAN+rVV10", "program": "our DFT code", "known_error": "On layered crystals in our tests, it missed measured formation enthalpies by 0.08 eV per atom and volumes by 1.9% on average. Its competing phases and elements may have used any of our builds. Put on one zero, their energies agreed within 0.13 meV per atom in nine of ten, but about one magnetic run in fifty ended in another state."}, "notes": ["A learned potential took the relaxation's first steps, and DFT finished it. No distortion of lower symmetry was looked for, except any that an order of spins or orbitals brings, so the crystal may be unstable against one.", "The values with spin–orbit coupling rest on a further run, with no atom moved. All the others leave it out. In our tests on six compounds, our DFT code and VASP differed by 0.01 eV per atom on average in the coupling's effect on the formation energy.", "The hull is built from a list of measured and predicted phases of these elements, in the same method. Most of those were relaxed by a learned potential and then loosely by DFT, which in a few left the potential's cell as it was.", "Without spin–orbit coupling, which lowers free atoms of Tl, Pb, Bi and Po, the cohesive energy is too high.", "A label such as Tl1 counts that element's sites, in the structure's order.", "The formation energy is relative to hcp Tl, orthorhombic S₈ and F₂ molecules.", "Our list of phases has no other structure of this formula, so none was compared.", "Without spin–orbit coupling, a narrow gap in r²SCAN+rVV10 of a compound of Sb, Te, Hg or Tl can be too wide as well as too narrow.", "With spin–orbit coupling a gap in r²SCAN+rVV10 is usually too narrow, so it needn't be nearer the real one than the gap without."], "structure": {"cell": {"a": 4.054, "b": 12.714, "c": 13.16}, "sites": [["Tl", "4a", 0, 0, 0], ["Tl", "4c", 0, 0.4289, 0.25], ["Tl", "8f", 0, 0.2724, 0.6241], ["S", "4c", 0, 0.0878, 0.25], ["F", "8f", 0, 0.366, 0.0408]], "relaxed_in": "r²SCAN+rVV10", "before_relaxation": {"source": "a calculated one from the Alexandria database", "space_group": "Cmcm", "cell": {"a": 4.122, "b": 13.277, "c": 13.565}, "sites": [["Tl", "4a", 0, 0, 0], ["Tl", "4c", 0, 0.4363, 0.25], ["Tl", "8f", 0, 0.2756, 0.6248], ["S", "4c", 0, 0.0898, 0.25], ["F", "8f", 0, 0.3664, 0.0376]]}}, "values": {"formation_energy_eV_per_atom": -1.191, "energy_above_hull_meV_per_atom": 68, "cohesive_energy_eV_per_atom": 3.23, "band_gap_eV": 0.98, "gap_is_direct": false, "least_direct_gap_eV": 1.2, "density_g_per_cm3": 8.69, "volume_Å3_per_atom": 24.23, "magnetic_order": "none", "formation_energy_with_spin_orbit_eV_per_atom": -1.106, "band_gap_with_spin_orbit_eV": 0.86, "least_direct_gap_with_spin_orbit_eV": 1.07, "dimensions_of_bonding": 2, "is_polar": false, "nearest_neighbours_Å": {"Tl–F": 2.48, "Tl–S": 2.86}, "neighbours": {"Tl1": "4 F at 2.70 Å [TlF₄ square, angles 83 to 97°]", "Tl2": "2 S at 2.86 Å, 2 F at 2.87 Å and 4 Tl at 3.66 Å", "Tl3": "3 F (1 at 2.48 and 2 at 2.90 Å), 2 S at 3.16 Å and 3 Tl (1 at 3.31 and 2 at 3.66 Å)", "S": "6 Tl (2 at 2.86 and 4 at 3.16 Å)", "F": "6 Tl at 2.48 to 2.90 Å"}, "lowest_mixture_of_other_formulas": [{"formula": "TlF", "space_group": "Pbcm", "share_of_atoms": 0.571, "formation_energy_eV_per_atom": -1.889, "structure_is_from": "the Materials Project"}, {"formula": "Tl2S", "space_group": "P3", "share_of_atoms": 0.429, "formation_energy_eV_per_atom": -0.418, "structure_is_from": "the Materials Project"}], "energy_above_that_mixture_meV_per_atom": 68}, "notes_on_the_results": {"notes": ["Through its 4 F, Tl1 shares edges with 4 Tl, and corners with 12 Tl (Tl–F–Tl 91 to 169°). Through its 2 S and 2 F, Tl2 shares edges with 2 Tl, and corners with 16 Tl (Tl–F/S–Tl 79 to 167°). Through its 2 S and 3 F, Tl3 shares edges with 7 Tl, and corners with 11 Tl (Tl–F/S–Tl 79 to 169°).", "The strongest bonds, judged by their lengths, form layers, and the shortest contact between those is Tl–F at 2.90 Å.", "No moments survive from a start with parallel spins.", "The band gap is indirect, from Γ to a point near k = (0.4, 1, 0). The least direct gap lies at Γ. Here k is in the reciprocal axes of the conventional cell."]}, "run_times": {"relaxation_and_ground_state": ["The learned potential PET-MAD, first guess at the structure, which DFT may not use (14 atoms): 13 s on 4 vCPUs (AMD EPYC).", "Our DFT code, r²SCAN+rVV10 single point, 2 runs (14 atoms, 24 k-points): 8 s and 26 s (spin-polarised) on 4 vCPUs (Intel Xeon).", "Our DFT code, r²SCAN+rVV10 relaxation (14 atoms, 24 k-points, 9 steps): 46 s on 4 vCPUs (Intel Xeon).", "Our DFT code, r²SCAN+rVV10 relaxation (14 atoms, 108 k-points, 2 steps): 12 s on 16 vCPUs (Intel Xeon).", "Our DFT code, r²SCAN+rVV10 single point with band energies (14 atoms, 40 k-points, bands at 57 k-points): 7 s on 16 vCPUs (Intel Xeon).", "Our DFT code, r²SCAN+rVV10 single point with band energies (14 atoms, 40 k-points, bands at 10 k-points): 16 s on 4 vCPUs (Intel Xeon).", "Our DFT code, r²SCAN+rVV10+SOC single point with band energies, 2 runs (14 atoms, 24 k-points): 10 s (bands at 8 k-points) and 15 s (with a search for the band edges over many further k-points) on 16 vCPUs (Intel Xeon).", "Together these used 19 vCPU-minutes."]}}